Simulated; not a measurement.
{"material": "amorphous Si₀.₇Hf₀.₃O₁.₂₂N₀.₅₂ on Si", "family": "amorphous insulators on silicon, germanium and other cubic channels", "design": {"channel": "Si", "host": "Si", "guest": "Hf", "share": 0.3, "nitrogen": 0.3}, "what": "one periodic stack of amorphous Si₀.₇Hf₀.₃O₁.₂₂N₀.₅₂ and Si(001), with two interfaces", "formula": "Hf14N28O68Si121", "method": "A stack is periodic, with two abrupt interfaces on Si(001), and has no native oxide, interlayer, hydrogen or fixed charge. The insulator has just enough extra anions to take the electrons of the faces' cut bonds. The insulator was melted and quenched between the faces by the learned potential PET-MAD, with every mass set to 25 u, under restraints that keep the channel whole, its back bonds free of anions, the anions apart and the film unpolarised. Then r²SCAN relaxed it for up to about eight steps at one k-point, with the channel's inner planes held, and lined up the two sides by the potentials at their atoms. The insulator's edges are medians over 6 cells of the glass alone, which PET-MAD quenched and r²SCAN relaxed. They are from PBE0 with 1/ε∞ of exact exchange, in one snapshot of PET-MAD's zero-point and 300 K vibrations. The channel's edges are HSE06's at r²SCAN's lattice, with the valence edge raised as spin–orbit coupling raises r²SCAN's. The code is our DFT code, but for the channel's lattice and spin–orbit shift and the glass's ε∞, which are VASP's.", "check_against_measurements": {"summary": "This method failed its check, against internal photoemission from one group on 12 channels and photoemission from seven groups on silicon. Between channels, a change in the insulator's conduction edge over the channel's valence edge was 0.68 eV off (root mean square), where 0.5 was allowed and predicting no change gives 0.70. A change of insulator was 0.69 eV off for electrons, against 0.64, and 0.87 for holes, against 0.92. Without silica, both were about twice as far off as predicting no change. Against internal photoemission, the conduction edges of insulators other than silica lay 0.5 eV too low on silicon, on average, and 0.5 eV too high on germanium. Barriers for holes were 0.7 eV too high on average, and Al₂O₃'s and HfO₂'s on silicon 0.9 to 2.3 eV too high. Nine of the alloy channels weren't compared, SiGe among them. The channel's gap, which the barrier for electrons subtracts, is unchecked, as are the density, the permittivity and the bonds.", "properties": {}}, "caveats": ["The potential feels no long-range field, and it sets where the ions near the interface end up, and so the interface's dipole. Melting eight pairs again in r²SCAN moved their mean barriers by up to 0.7 eV, and the standard errors leave that out.", "A stack has a gap if r²SCAN gives it over 0.3 eV at its one k-point. The others are averaged in, and the mean is unsound if they are the majority.", "By our own rule, a cell is partly crystallised if its cations' strongest Bragg peak is over half a perfect crystal's. Glassy ones have 0.15 to 0.4 of it, and some lie between.", "The hybrid's gaps of these glasses can miss those of real films by about 2 eV either way. Silica's is 9.9 eV against a measured 8.9 (Afanas'ev and Stesmans, 2000)."], "against_photoemission": "This very pair wasn't compared. In the check's Si₀.₅₇Hf₀.₄₃O₁.₂₆N₀.₄₉ on Si, the insulator's conduction edge over the channel's valence edge is 0.38 eV above one group's measured value, and the barrier for holes is 0.60 eV above one group's measured value. Nitrogen moves the valence edge, and this design may miss by another amount.", "this_stack": {"electron_barrier_ev": 2.13, "hole_barrier_ev": 2.974, "r2scan_gap_at_one_k_point_ev": 1.295}, "mean_of_all_stacks": {"electron_barrier_ev": 1.901, "hole_barrier_ev": 3.204, "percent_with_a_gap": 60.0}, "partly_crystallised": false, "strongest_bragg_peak_of_the_cations": 0.286, "mean_atom_of_the_channel_faces": {"bonds_to_insulator_anions": 2.0, "bonds_to_insulator_cations": 0.0, "bonds_along_the_face": 0.0, "share_with_under_four_bonds": 0.0}, "largest_force_left_ev_angstrom": 0.141, "quench_ps": 13.8, "structure_from_learned_potential": {"lattice_angstrom": [[10.88, 0.0, 0.0], [0.0, 10.88, 0.0], [0.0, 0.0, 32.366]], "sites_fractional": [["Si", 0.9749, 0.9941, 0.417], ["Si", 0.277, 0.2693, 0.4244], ["Si", 0.9718, 0.4779, 0.423], ["Si", 0.2705, 0.7934, 0.4256], ["Si", 0.4906, 0.9864, 0.4215], ["Si", 0.7624, 0.2636, 0.4144], ["Si", 0.4889, 0.4719, 0.4236], ["Si", 0.7799, 0.778, 0.4184], ["Si", 0.1256, 0.3732, 0.3837], ["Si", 0.3777, 0.1272, 0.3803], ["Si", 0.1284, 0.8848, 0.3795], ["Si", 0.3746, 0.6286, 0.3865], ["Si", 0.6156, 0.3709, 0.3757], ["Si", 0.875, 0.1298, 0.3732], ["Si", 0.6271, 0.8758, 0.379], ["Si", 0.8806, 0.6264, 0.378], ["Si", 0.0069, 0.2551, 0.336], ["Si", 0.2518, 0.0054, 0.3367], ["Si", 0.0063, 0.7532, 0.3369], ["Si", 0.2493, 0.5045, 0.3406], ["Si", 0.4963, 0.2457, 0.3349], ["Si", 0.747, 0.0005, 0.3351], ["Si", 0.4986, 0.7463, 0.3388], ["Si", 0.7489, 0.5012, 0.3367], ["Si", 0.125, 0.125, 0.2941], ["Si", 0.375, 0.375, 0.2941], ["Si", 0.125, 0.625, 0.2941], ["Si", 0.375, 0.875, 0.2941], ["Si", 0.625, 0.125, 0.2941], ["Si", 0.875, 0.375, 0.2941], ["Si", 0.625, 0.625, 0.2941], ["Si", 0.875, 0.875, 0.2941], ["Si", 0.0, 0.0, 0.2521], ["Si", 0.25, 0.25, 0.2521], ["Si", 0.0, 0.5, 0.2521], ["Si", 0.25, 0.75, 0.2521], ["Si", 0.5, 0.0, 0.2521], ["Si", 0.75, 0.25, 0.2521], ["Si", 0.5, 0.5, 0.2521], ["Si", 0.75, 0.75, 0.2521], ["Si", 0.125, 0.375, 0.2101], ["Si", 0.375, 0.125, 0.2101], ["Si", 0.125, 0.875, 0.2101], ["Si", 0.375, 0.625, 0.2101], ["Si", 0.625, 0.375, 0.2101], ["Si", 0.875, 0.125, 0.2101], ["Si", 0.625, 0.875, 0.2101], ["Si", 0.875, 0.625, 0.2101], ["Si", 0.0, 0.25, 0.1681], ["Si", 0.25, 0.0, 0.1681], ["Si", 0.0, 0.75, 0.1681], ["Si", 0.25, 0.5, 0.1681], ["Si", 0.5, 0.25, 0.1681], ["Si", 0.75, 0.0, 0.1681], ["Si", 0.5, 0.75, 0.1681], ["Si", 0.75, 0.5, 0.1681], ["Si", 0.125, 0.125, 0.1261], ["Si", 0.375, 0.375, 0.1261], ["Si", 0.125, 0.625, 0.1261], ["Si", 0.375, 0.875, 0.1261], ["Si", 0.625, 0.125, 0.1261], ["Si", 0.875, 0.375, 0.1261], ["Si", 0.625, 0.625, 0.1261], ["Si", 0.875, 0.875, 0.1261], ["Si", 0.9994, 0.9979, 0.0844], ["Si", 0.2486, 0.2576, 0.0835], ["Si", 0.9961, 0.4995, 0.0828], ["Si", 0.2611, 0.7419, 0.084], ["Si", 0.5033, 0.9934, 0.0852], ["Si", 0.7587, 0.2468, 0.0834], ["Si", 0.4963, 0.5013, 0.0825], ["Si", 0.7565, 0.7473, 0.0835], ["Si", 0.1225, 0.3836, 0.0386], ["Si", 0.3821, 0.1277, 0.0469], ["Si", 0.1355, 0.8726, 0.0477], ["Si", 0.3742, 0.6213, 0.0345], ["Si", 0.6342, 0.3798, 0.0451], ["Si", 0.8811, 0.1192, 0.0386], ["Si", 0.629, 0.8678, 0.0422], ["Si", 0.8783, 0.626, 0.0384], ["Si", 0.0396, 0.2174, 0.9999], ["Si", 0.2465, 0.0127, 0.0078], ["Si", 0.0273, 0.7486, 0.0026], ["Si", 0.2111, 0.5319, 0.9908], ["Si", 0.5275, 0.2333, 0.0077], ["Si", 0.7234, 0.0172, 0.0], ["Si", 0.5383, 0.7202, 0.997], ["Si", 0.7306, 0.5141, 0.9979], ["O", 0.1236, 0.4473, 0.6784], ["Hf", 0.4529, 0.815, 0.7617], ["O", 0.1058, 0.0687, 0.7329], ["O", 0.3161, 0.9432, 0.9698], ["Hf", 0.93, 0.0869, 0.5141], ["O", 0.6508, 0.7516, 0.8852], ["Si", 0.8112, 0.4162, 0.9146], ["N", 0.1174, 0.0798, 0.6468], ["N", 0.3148, 0.202, 0.8785], ["Si", 0.6972, 0.7307, 0.6196], ["O", 0.8055, 0.4278, 0.9647], ["Si", 0.5953, 0.0869, 0.7304], ["O", 0.9961, 0.2886, 0.5099], ["O", 0.9488, 0.4995, 0.5548], ["O", 0.7439, 0.1936, 0.4591], ["N", 0.5786, 0.493, 0.4662], ["Hf", 0.1891, 0.2474, 0.5253], ["O", 0.9637, 0.6402, 0.7032], ["O", 0.8828, 0.6842, 0.8346], ["Si", 0.0917, 0.5644, 0.7106], ["N", 0.5541, 0.2283, 0.8854], ["Si", 0.1895, 0.2338, 0.8479], ["O", 0.9533, 0.8593, 0.9775], ["Si", 0.0882, 0.4129, 0.7917], ["O", 0.7194, 0.4911, 0.5322], ["Hf", 0.7926, 0.969, 0.6523], ["Hf", 0.7607, 0.5394, 0.4727], ["Si", 0.2455, 0.5469, 0.558], ["O", 0.1478, 0.1147, 0.9908], ["Si", 0.1609, 0.1822, 0.7605], ["N", 0.6917, 0.8843, 0.6025], ["O", 0.4647, 0.2983, 0.9685], ["Si", 0.1681, 0.7286, 0.9216], ["Si", 0.6226, 0.0131, 0.8138], ["O", 0.2945, 0.9697, 0.5304], ["Si", 0.0895, 0.9875, 0.6912], ["O", 0.4828, 0.071, 0.8243], ["O", 0.068, 0.1343, 0.5607], ["N", 0.741, 0.0563, 0.526], ["O", 0.0476, 0.2886, 0.7645], ["N", 0.47, 0.4168, 0.7882], ["Si", 0.9629, 0.1856, 0.9104], ["Si", 0.9739, 0.8943, 0.9289], ["N", 0.4381, 0.7295, 0.7002], ["O", 0.6789, 0.0791, 0.773], ["O", 0.1957, 0.7835, 0.4683], ["N", 0.2883, 0.2527, 0.7459], ["O", 0.3166, 0.7564, 0.9147], ["Si", 0.6706, 0.2922, 0.6105], ["N", 0.9506, 0.9063, 0.6881], ["O", 0.5209, 0.0156, 0.5542], ["Si", 0.6373, 0.3512, 0.7047], ["Si", 0.8854, 0.7689, 0.7038], ["Hf", 0.1625, 0.8462, 0.5253], ["O", 0.1992, 0.6841, 0.5481], ["O", 0.3557, 0.0074, 0.6103], ["O", 0.9016, 0.5256, 0.8985], ["O", 0.2311, 0.2121, 0.468], ["O", 0.275, 0.8181, 0.7495], ["Si", 0.9527, 0.6547, 0.8772], ["Hf", 0.5357, 0.4139, 0.5249], ["N", 0.6233, 0.6057, 0.9722], ["Si", 0.7089, 0.1988, 0.8691], ["N", 0.9678, 0.5216, 0.4737], ["Si", 0.8131, 0.4972, 0.5738], ["O", 0.5651, 0.662, 0.7653], ["O", 0.8993, 0.04, 0.6072], ["N", 0.7134, 0.2915, 0.8262], ["O", 0.2448, 0.4428, 0.9518], ["Hf", 0.5619, 0.3837, 0.8445], ["O", 0.7856, 0.6296, 0.5954], ["O", 0.8129, 0.7758, 0.7471], ["O", 0.0041, 0.2544, 0.9528], ["N", 0.543, 0.2424, 0.7286], ["O", 0.5654, 0.2421, 0.5105], ["O", 0.7708, 0.3445, 0.7249], ["N", 0.5684, 0.6357, 0.6295], ["Si", 0.4854, 0.5744, 0.7967], ["N", 0.2214, 0.8972, 0.6769], ["O", 0.6082, 0.8649, 0.8056], ["O", 0.9985, 0.0757, 0.4581], ["N", 0.2065, 0.6467, 0.687], ["O", 0.9973, 0.9239, 0.524], ["O", 0.1953, 0.5238, 0.6055], ["O", 0.962, 0.4412, 0.8149], ["Si", 0.0204, 0.4399, 0.5149], ["O", 0.9469, 0.0362, 0.9164], ["Hf", 0.8238, 0.3694, 0.7832], ["O", 0.7407, 0.7127, 0.4621], ["O", 0.1755, 0.1388, 0.8092], ["O", 0.0646, 0.215, 0.8758], ["Si", 0.3902, 0.8797, 0.9328], ["O", 0.5553, 0.044, 0.4627], ["O", 0.6845, 0.054, 0.6915], ["O", 0.8785, 0.8847, 0.4304], ["N", 0.1138, 0.6478, 0.8804], ["N", 0.5623, 0.3864, 0.5898], ["O", 0.6542, 0.2993, 0.6589], ["N", 0.1309, 0.6635, 0.9706], ["Hf", 0.7398, 0.6974, 0.7968], ["O", 0.1343, 0.9211, 0.593], ["Si", 0.4854, 0.5159, 0.6035], ["N", 0.7089, 0.0422, 0.8581], ["O", 0.7385, 0.9573, 0.9542], ["Si", 0.2286, 0.5287, 0.6532], ["N", 0.8249, 0.2597, 0.9008], ["O", 0.1125, 0.524, 0.7581], ["O", 0.59, 0.5739, 0.8358], ["O", 0.1195, 0.8709, 0.9215], ["Si", 0.447, 0.1151, 0.8723], ["N", 0.4034, 0.5298, 0.5584], ["O", 0.7592, 0.5303, 0.7782], ["Hf", 0.2664, 0.5568, 0.8511], ["O", 0.3875, 0.8851, 0.435], ["O", 0.9086, 0.7812, 0.9041], ["N", 0.3606, 0.655, 0.8095], ["O", 0.7721, 0.7681, 0.665], ["O", 0.5694, 0.4901, 0.7014], ["O", 0.3379, 0.1915, 0.556], ["N", 0.1972, 0.3876, 0.8293], ["Si", 0.2286, 0.9708, 0.632], ["Si", 0.2845, 0.7739, 0.7016], ["Si", 0.0446, 0.048, 0.6018], ["Si", 0.3787, 0.0484, 0.5618], ["Si", 0.5008, 0.6058, 0.6776], ["O", 0.8356, 0.3936, 0.4287], ["O", 0.3788, 0.3747, 0.438], ["O", 0.6236, 0.1278, 0.9921], ["Si", 0.4227, 0.302, 0.7558], ["O", 0.6735, 0.4577, 0.8983], ["O", 0.4928, 0.9806, 0.737], ["N", 0.4174, 0.4922, 0.8876], ["O", 0.6742, 0.1415, 0.6012], ["N", 0.1756, 0.4354, 0.5281], ["O", 0.5075, 0.7991, 0.9524], ["O", 0.7984, 0.3664, 0.5977], ["Hf", 0.3666, 0.3411, 0.9212], ["Si", 0.6448, 0.1291, 0.4912], ["Hf", 0.5689, 0.6069, 0.9073], ["O", 0.3885, 0.5146, 0.6493], ["Si", 0.6619, 0.0146, 0.571], ["Hf", 0.649, 0.921, 0.9034], ["N", 0.4635, 0.98, 0.9015]]}, "structure_after_r2scan": {"lattice_angstrom": [[10.88, 0.0, 0.0], [0.0, 10.88, 0.0], [0.0, 0.0, 32.366]], "sites_fractional": [["Si", 0.9737, 0.9928, 0.4159], ["Si", 0.2752, 0.2699, 0.4234], ["Si", 0.9691, 0.4766, 0.4222], ["Si", 0.2678, 0.7911, 0.4241], ["Si", 0.4859, 0.9848, 0.4204], ["Si", 0.7607, 0.2615, 0.4141], ["Si", 0.4859, 0.4715, 0.4219], ["Si", 0.7768, 0.7784, 0.4178], ["Si", 0.1239, 0.373, 0.3831], ["Si", 0.3753, 0.1269, 0.3798], ["Si", 0.127, 0.8839, 0.379], ["Si", 0.3729, 0.6287, 0.3858], ["Si", 0.6137, 0.3686, 0.3753], ["Si", 0.8741, 0.1291, 0.3728], ["Si", 0.6247, 0.8759, 0.3785], ["Si", 0.8778, 0.6254, 0.3777], ["Si", 0.0057, 0.2541, 0.3355], ["Si", 0.2506, 0.0042, 0.3361], ["Si", 0.0048, 0.7528, 0.3366], ["Si", 0.2493, 0.5037, 0.3397], ["Si", 0.4951, 0.2442, 0.3343], ["Si", 0.746, 0.9996, 0.3348], ["Si", 0.4976, 0.7462, 0.3382], ["Si", 0.7476, 0.4992, 0.3364], ["Si", 0.125, 0.125, 0.2941], ["Si", 0.375, 0.375, 0.2941], ["Si", 0.125, 0.625, 0.2941], ["Si", 0.375, 0.875, 0.2941], ["Si", 0.625, 0.125, 0.2941], ["Si", 0.875, 0.375, 0.2941], ["Si", 0.625, 0.625, 0.2941], ["Si", 0.875, 0.875, 0.2941], ["Si", 0.0, 0.0, 0.2521], ["Si", 0.25, 0.25, 0.2521], ["Si", 0.0, 0.5, 0.2521], ["Si", 0.25, 0.75, 0.2521], ["Si", 0.5, 0.0, 0.2521], ["Si", 0.75, 0.25, 0.2521], ["Si", 0.5, 0.5, 0.2521], ["Si", 0.75, 0.75, 0.2521], ["Si", 0.125, 0.375, 0.2101], ["Si", 0.375, 0.125, 0.2101], ["Si", 0.125, 0.875, 0.2101], ["Si", 0.375, 0.625, 0.2101], ["Si", 0.625, 0.375, 0.2101], ["Si", 0.875, 0.125, 0.2101], ["Si", 0.625, 0.875, 0.2101], ["Si", 0.875, 0.625, 0.2101], ["Si", 0.0, 0.25, 0.1681], ["Si", 0.25, 0.0, 0.1681], ["Si", 0.0, 0.75, 0.1681], ["Si", 0.25, 0.5, 0.1681], ["Si", 0.5, 0.25, 0.1681], ["Si", 0.75, 0.0, 0.1681], ["Si", 0.5, 0.75, 0.1681], ["Si", 0.75, 0.5, 0.1681], ["Si", 0.125, 0.125, 0.1261], ["Si", 0.375, 0.375, 0.1261], ["Si", 0.125, 0.625, 0.1261], ["Si", 0.375, 0.875, 0.1261], ["Si", 0.625, 0.125, 0.1261], ["Si", 0.875, 0.375, 0.1261], ["Si", 0.625, 0.625, 0.1261], ["Si", 0.875, 0.875, 0.1261], ["Si", 0.9984, 0.9987, 0.0844], ["Si", 0.248, 0.2571, 0.0835], ["Si", 0.9955, 0.4992, 0.0827], ["Si", 0.2598, 0.7426, 0.084], ["Si", 0.5022, 0.9938, 0.0851], ["Si", 0.7576, 0.2471, 0.0834], ["Si", 0.4958, 0.5018, 0.0825], ["Si", 0.7556, 0.7475, 0.0835], ["Si", 0.1204, 0.3818, 0.0382], ["Si", 0.3796, 0.1265, 0.0465], ["Si", 0.1324, 0.8717, 0.0476], ["Si", 0.372, 0.6211, 0.0342], ["Si", 0.6318, 0.379, 0.045], ["Si", 0.8783, 0.1184, 0.0381], ["Si", 0.6267, 0.8673, 0.042], ["Si", 0.8756, 0.6245, 0.0381], ["Si", 0.0367, 0.2157, 0.9993], ["Si", 0.2429, 0.0111, 0.0078], ["Si", 0.0243, 0.7471, 0.0027], ["Si", 0.2096, 0.5294, 0.9907], ["Si", 0.5249, 0.233, 0.0077], ["Si", 0.7192, 0.0168, 0.0001], ["Si", 0.5354, 0.7196, 0.9968], ["Si", 0.7271, 0.5126, 0.9975], ["O", 0.1189, 0.4383, 0.6766], ["Hf", 0.4471, 0.8109, 0.7601], ["O", 0.1055, 0.0592, 0.7316], ["O", 0.3115, 0.9413, 0.9694], ["Hf", 0.9223, 0.0821, 0.5122], ["O", 0.6461, 0.7467, 0.8849], ["Si", 0.8062, 0.4135, 0.914], ["N", 0.1104, 0.0696, 0.6452], ["N", 0.3084, 0.1978, 0.8777], ["Si", 0.6912, 0.725, 0.6179], ["O", 0.8002, 0.4264, 0.9639], ["Si", 0.592, 0.0825, 0.7295], ["O", 0.9913, 0.2852, 0.5084], ["O", 0.9444, 0.4947, 0.5536], ["O", 0.7432, 0.1892, 0.4587], ["N", 0.5777, 0.4926, 0.464], ["Hf", 0.1815, 0.2412, 0.5237], ["O", 0.9592, 0.6318, 0.7013], ["O", 0.8774, 0.6781, 0.8337], ["Si", 0.0868, 0.5552, 0.7088], ["N", 0.5469, 0.2261, 0.8851], ["Si", 0.1835, 0.2283, 0.847], ["O", 0.9489, 0.855, 0.9767], ["Si", 0.0835, 0.404, 0.7898], ["O", 0.7146, 0.4894, 0.53], ["Hf", 0.7867, 0.9609, 0.6517], ["Hf", 0.7578, 0.5419, 0.4711], ["Si", 0.2402, 0.5413, 0.5565], ["O", 0.145, 0.1128, 0.9901], ["Si", 0.1596, 0.1732, 0.7594], ["N", 0.6851, 0.8788, 0.6015], ["O", 0.4624, 0.3005, 0.9686], ["Si", 0.1633, 0.7256, 0.9216], ["Si", 0.6159, 0.0088, 0.8134], ["O", 0.2874, 0.9548, 0.5283], ["Si", 0.0838, 0.9784, 0.69], ["O", 0.4768, 0.0684, 0.8234], ["O", 0.0576, 0.1282, 0.5593], ["N", 0.7333, 0.0516, 0.5249], ["O", 0.0473, 0.2797, 0.7622], ["N", 0.4665, 0.4123, 0.7872], ["Si", 0.9575, 0.1827, 0.9099], ["Si", 0.9689, 0.8914, 0.9283], ["N", 0.4333, 0.7233, 0.6986], ["O", 0.6737, 0.0735, 0.7725], ["O", 0.1908, 0.7767, 0.4667], ["N", 0.2883, 0.243, 0.7455], ["O", 0.3122, 0.7535, 0.9145], ["Si", 0.6627, 0.2881, 0.6081], ["N", 0.9442, 0.8976, 0.6874], ["O", 0.513, 0.007, 0.5526], ["Si", 0.6348, 0.3469, 0.7025], ["Si", 0.8793, 0.7596, 0.7026], ["Hf", 0.1514, 0.8369, 0.5233], ["O", 0.1876, 0.6771, 0.5475], ["O", 0.3464, 0.9917, 0.6081], ["O", 0.8973, 0.5222, 0.8978], ["O", 0.2302, 0.21, 0.4668], ["O", 0.2699, 0.812, 0.7476], ["Si", 0.9477, 0.6518, 0.8767], ["Hf", 0.5307, 0.4141, 0.522], ["N", 0.6188, 0.6041, 0.9722], ["Si", 0.7019, 0.1945, 0.8693], ["N", 0.9651, 0.5202, 0.4729], ["Si", 0.8075, 0.4923, 0.5716], ["O", 0.5573, 0.6576, 0.7645], ["O", 0.8906, 0.0332, 0.607], ["N", 0.7071, 0.2853, 0.8259], ["O", 0.244, 0.4411, 0.9514], ["Hf", 0.5593, 0.3822, 0.8439], ["O", 0.7803, 0.6245, 0.5937], ["O", 0.8052, 0.7625, 0.7456], ["O", 0.0015, 0.2519, 0.952], ["N", 0.5422, 0.2381, 0.7275], ["O", 0.5619, 0.2417, 0.509], ["O", 0.7689, 0.3444, 0.7226], ["N", 0.5623, 0.6302, 0.6277], ["Si", 0.4768, 0.5703, 0.7958], ["N", 0.2127, 0.8858, 0.6748], ["O", 0.6009, 0.8607, 0.8049], ["O", 0.9994, 0.0732, 0.4573], ["N", 0.2034, 0.6363, 0.6859], ["O", 0.9873, 0.9187, 0.5221], ["O", 0.1916, 0.5142, 0.6041], ["O", 0.9555, 0.4314, 0.8122], ["Si", 0.0167, 0.4364, 0.5135], ["O", 0.9411, 0.0334, 0.9161], ["Hf", 0.8161, 0.3607, 0.7819], ["O", 0.7345, 0.7154, 0.4615], ["O", 0.1711, 0.1319, 0.8083], ["O", 0.0578, 0.2096, 0.8745], ["Si", 0.385, 0.8778, 0.9324], ["O", 0.5497, 0.0432, 0.4616], ["O", 0.6821, 0.0497, 0.6908], ["O", 0.8763, 0.8846, 0.4298], ["N", 0.1086, 0.6453, 0.8802], ["N", 0.5547, 0.3819, 0.5873], ["O", 0.6503, 0.2957, 0.6568], ["N", 0.1283, 0.6609, 0.9708], ["Hf", 0.7321, 0.6898, 0.7968], ["O", 0.1227, 0.9137, 0.5907], ["Si", 0.4794, 0.5112, 0.6014], ["N", 0.7005, 0.0378, 0.8581], ["O", 0.7337, 0.9563, 0.954], ["Si", 0.2241, 0.5198, 0.6517], ["N", 0.8194, 0.2566, 0.9005], ["O", 0.108, 0.5156, 0.7563], ["O", 0.5805, 0.573, 0.8351], ["O", 0.1145, 0.8677, 0.9211], ["Si", 0.441, 0.1119, 0.8716], ["N", 0.398, 0.5286, 0.5565], ["O", 0.7471, 0.5204, 0.7803], ["Hf", 0.2599, 0.5513, 0.8507], ["O", 0.3829, 0.8843, 0.4348], ["O", 0.9029, 0.7793, 0.903], ["N", 0.3515, 0.649, 0.8091], ["O", 0.7672, 0.7601, 0.6634], ["O", 0.5648, 0.4848, 0.6998], ["O", 0.3259, 0.1776, 0.5546], ["N", 0.1908, 0.3818, 0.8281], ["Si", 0.2187, 0.9591, 0.6298], ["Si", 0.2797, 0.7655, 0.7], ["Si", 0.0354, 0.0417, 0.6002], ["Si", 0.3696, 0.0353, 0.5599], ["Si", 0.4961, 0.5999, 0.6759], ["O", 0.8335, 0.3918, 0.4281], ["O", 0.3762, 0.3755, 0.4377], ["O", 0.6206, 0.1279, 0.9912], ["Si", 0.4213, 0.2966, 0.7549], ["O", 0.6689, 0.4566, 0.8973], ["O", 0.4882, 0.9769, 0.7356], ["N", 0.412, 0.4866, 0.8868], ["O", 0.6639, 0.1376, 0.5992], ["N", 0.1718, 0.4296, 0.5265], ["O", 0.5038, 0.7986, 0.9521], ["O", 0.7912, 0.3603, 0.5946], ["Hf", 0.364, 0.3356, 0.921], ["Si", 0.6399, 0.127, 0.4901], ["Hf", 0.5619, 0.6035, 0.9071], ["O", 0.3839, 0.5077, 0.6475], ["Si", 0.6538, 0.0097, 0.5696], ["Hf", 0.644, 0.9154, 0.9037], ["N", 0.4586, 0.9766, 0.9007]]}, "definitions": "The barrier for holes is the channel's valence edge less the insulator's, and that for electrons is the insulator's conduction edge less the channel's. By our own rule, the glass's valence edge passes over one filled level for every 20 anions, which in oxides usually puts it 0.2 to 0.7 eV under the highest, and with nitrogen can put it further. Its conduction edge passes over up to as many empty levels that are spread over fewer than ten atoms.", "run_times": ["r²SCAN and HSE06 on the channel's crystal in our DFT code (8 atoms): 26 s on 16 vCPUs (Intel Xeon).", "melt, quench and vibrations of the glass with PET-MAD, 6 runs (118 atoms): 1,035 to 2,835 s each on 4 vCPUs (AMD EPYC, Intel Xeon).", "r²SCAN relaxation of the glass in our DFT code, 6 runs (118 atoms): 209 to 656 s each on 16 vCPUs (AMD EPYC, Intel Xeon).", "levels of the glass in our DFT code, once with HSE06 and twice with dielectric-dependent PBE0, 6 runs (118 atoms): 405 to 1,220 s each on 16 vCPUs (AMD EPYC, Intel Xeon).", "melt and quench of the insulator on the channel with PET-MAD, 10 runs (231 atoms): 681 to 1,693 s each on 16 vCPUs (AMD EPYC, Intel Xeon).", "r²SCAN relaxation of the stack in our DFT code, 10 runs (231 atoms): 125 to 315 s each on 16 vCPUs (AMD EPYC, Intel Xeon)."]}